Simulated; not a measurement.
{"formula": "KNa2PuO5", "space_group": "Immm", "property": "magnetic ground state among collinear orders", "method": {"name": "r²SCAN+U (U = 1 eV on Pu)", "program": "dft", "known_error": "Our tests don't give its error for the magnetic order of a compound of Np or Pu, and it can choose the wrong order, or give one to a crystal that really has none."}, "notes": ["The moments are spins alone, and a site's is that within a sphere whose radius is about 0.4 of its atom's shortest bond.", "A label such as O2 counts that element's sites, in the structure's order.", "The values with spin–orbit coupling rest on a further run, with no atom moved and the spins started along c. All the others leave it out. A small change in an actinide's spin doesn't show that the coupling matters little.", "The moments on plutonium are the spins alone, without the orbital moment, which opposes the spin and is usually as large or larger. The real moments on plutonium, and their order, may be quite different, or they may vanish.", "With spin–orbit coupling a gap in r²SCAN+U is usually too narrow, so it needn't be nearer the real one than the gap without."], "caution": "Some of these results are doubtful; see the notes after them.", "values": {"magnetic_order": "antiferromagnetic", "kind_of_order_is_decided_in_this_method": true, "net_moment_μB_per_formula_unit": 0.0, "site_moments_μB": {"Pu": [1.11, -1.11], "O2": [0.07, -0.07]}, "with_spin_orbit": {"sizes_of_spin_moments_μB": {"Pu": 1.04}}, "without_it_on_the_same_k_points": {"sizes_of_spin_moments_μB": {"Pu": 1.11}}, "list_of_orders": [{"order": "the ground state's order (spins opposed in all of the Pu–Pu pairs at 4.31 Å, all at 5.91 Å and half at 6.52 Å)", "energy_meV_per_magnetic_atom": -9.1}, {"order": "spins opposed in all of the Pu–Pu pairs at 4.31 Å, none at 5.91 Å and half at 6.52 Å", "energy_meV_per_magnetic_atom": -8.9}, {"order": "spins opposed in none of the Pu–Pu pairs at 4.31 Å, all at 5.91 Å and half at 6.52 Å", "energy_meV_per_magnetic_atom": -0.2}, {"order": "spins opposed in none of the Pu–Pu pairs at 4.31 Å, none at 5.91 Å and all at 6.52 Å", "energy_meV_per_magnetic_atom": 0.0}, {"order": "parallel spins", "energy_meV_per_magnetic_atom": 0}]}, "structure": {"cell": {"a": 4.306, "b": 5.911, "c": 10.807}, "sites": [["K", "2a", 0, 0, 0], ["Na", "4j", 0.5, 0, 0.2775], ["Pu", "2c", 0.5, 0.5, 0], ["O", "2d", 0.5, 0, 0.5], ["O", "8l", 0, 0.2262, 0.3728]], "relaxed_in": "r²SCAN+U (U = 1 eV on Pu)", "starting_structure": "a calculated one from the Alexandria database"}, "ground_state": {"method": "r²SCAN+U", "program": "dft", "energy_above_hull_meV_per_atom": 35}, "notes_on_the_results": {"notes": ["By their coarse meshes of k-points, the list's energies can be several meV off.", "Spins are opposed in all of the Pu–Pu pairs at 4.31 Å and in all at 5.91 Å. The spins form alternating (110) layers, 3.5 Å apart. The pairs that O bridges at over 140° are Pu–O–Pu at 4.31 Å (180°), all opposed.", "This is the lowest state found from six collinear starts. The list's distances and energies, per Pu, are from rougher runs with fewer k-points, on the structure relaxed from parallel spins. With the full k-points, and relaxed only where that promised a gain, this state lies 9.1 meV per Pu below parallel spins. Relaxing this order promised next to no gain, so its structure is the one to which the parallel start relaxed. The list leaves out the state without moments, which lies at +924.", "The electrons with a U may settle in several states, and this is the lowest that a search found in this cell."]}}